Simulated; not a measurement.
{"formula": "Ni12IrPt3", "space_group": "P4/mmm", "property": "orbital make-up of the electronic states", "method": {"name": "r²SCAN, with Löwdin's projections of the states", "program": "our DFT code", "known_error": "In our tests on 61 crystals, our DFT code and VASP agreed within 0.05 eV on a centre and 1 point on a share nine times in ten, but another choice of orbitals often changes a share by 10 to 60% of itself, and typically moves a centre by 0.1 eV, or by 0.3 for an early metal's d and 0.7 for a metal's p."}, "notes": ["Our DFT code projects the states on free atoms' orbitals, made orthogonal by Löwdin's method, and our own script averages over energy, so counts and shares are approximate.", "A shell's centre is the mean energy of the middle 80% of its filled states, over all its element's atoms, and its marks are the means around their 10% and 90% points. Its count includes its share of the bonds, so a formally empty shell has one too.", "Energies are from the Fermi level, and states are counted down to −12 eV. A shell may have gaps between its marks, so its centre is a mean and needn't be a level. Weight in a distant band can pull a mark far out, and the centre too.", "Densities of states are of both spins, and are converged to about 5%, except beside narrow peaks and in dips. Those at the Fermi level are averaged over about 0.1 eV, so beside a steep edge they take in its tail.", "The rest of the states lies in shells that aren't named, such as most elements' outer s, or in no orbital, as between the atoms. Most metals' empty p shells aren't projected on, so their neighbours' counts and shares take in part of that weight.", "These states are calculated without spin–orbit coupling, which would split Ir 5d and Pt 5d.", "The remaining notes are on the crystal's structure and ground state.", "The magnetic orders were compared without spin–orbit coupling, which is strong on Ir, and can change which is lowest.", "r²SCAN can give a metal moments that are too large, or that the real one lacks, and can choose the wrong order."], "values": {"filled_shells": {"Ni 3d": {"electrons_per_atom": 8.7, "centre_eV": -2.29, "lower_mark_eV": -4.5, "upper_mark_eV": -0.7}, "Ir 5d": {"electrons_per_atom": 8.1, "centre_eV": -3.43, "lower_mark_eV": -5.7, "upper_mark_eV": -0.7}, "Pt 5d": {"electrons_per_atom": 9.1, "centre_eV": -3.95, "lower_mark_eV": -5.9, "upper_mark_eV": -1.1}}, "states_at_the_fermi_level_per_eV_per_atom": 1.26, "mean_states_per_eV_per_atom_in_ranges_from_the_fermi_level": {"−1.5 to 0 eV": 1.62, "−0.3 to 0 eV": 1.06, "0 to 0.3 eV": 1.3, "0 to 1.5 eV": 0.69}, "shares_at_the_fermi_level_percent": {"Ni 3d": 81, "Pt 5d": 7, "Ir 5d": 5, "the rest": 7}, "states_at_the_fermi_level_per_eV_per_atom_of_its_element": {"Ni 3d": 1.35, "Ir 5d": 0.93, "Pt 5d": 0.49}}, "structure": {"cell": {"a": 3.617, "c": 14.479}, "sites": [["Ni", "1a", 0, 0, 0], ["Ni", "1b", 0, 0, 0.5], ["Ni", "2g", 0, 0, 0.2481], ["Ni", "4i", 0, 0.5, 0.1227], ["Ni", "4i", 0, 0.5, 0.3745], ["Ir", "1c", 0.5, 0.5, 0], ["Pt", "1d", 0.5, 0.5, 0.5], ["Pt", "2h", 0.5, 0.5, 0.25]], "relaxed_in": "r²SCAN", "starting_structure": "a calculated one from the Alexandria database"}, "ground_state": {"method": "r²SCAN", "program": "our DFT code", "energy_above_hull_meV_per_atom": 10, "magnetic_order": "ferromagnetic"}, "notes_on_the_results": {"notes": ["Within 1.5 eV of the Fermi level the density of states, per eV and atom and averaged over about 0.1 eV, is highest (2.51) at −1.40 eV. Within 1.5 eV of the Fermi level it is lowest (0.25) at the upper end of that range."]}, "run_times": {"this_property": ["Our DFT code, r²SCAN single point with density of states (16 atoms, 300 k-points, 1,620-point k-mesh for the density of states, spin-polarised): 3.0 min on 16 vCPUs (Intel Xeon)."]}}